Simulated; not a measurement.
{"formula": "LiTa3O8", "space_group": "C2/c", "property": "point defect", "of": {"defect": "C on O's site", "site": ["O", "8f", 0.1166, 0.3219, 0.0754]}, "method": {"name": "r²SCAN supercell at one k-point, searched from several starting structures in PBEsol, relaxed in VASP, given its energies by single points in our DFT code, corrected for its size, and set against HSE06's band edges, with VASP's changes of energy in a larger supercell of 192 atoms", "program": "VASP 6.6.1 for the supercells' structures, with our DFT code for their energies, our DFT code for the band edges and the permittivity, and pydefect 0.10.1 for the correction", "known_error": "Twenty-four acceptors' levels were 0.26 eV from measured ones on average, and mostly too deep; formation energies were 0.5 eV off for Schottky and Frenkel pairs, nearly all in halides, and a like calculation of neutral oxygen vacancies was 0.8 eV off; those tests had no larger supercell, with which 21 acceptors' error fell from 0.22 to 0.16 eV. All those tests but the oxygen vacancies' had VASP's energies for the supercells, and not our DFT code's. The cells weren't relaxed again in our DFT code, which would usually change the energies only slightly. A capture's relaxation and emission peak are more sensitive to that."}, "notes": ["The remaining notes are on the crystal's structure and ground state.", "In a wide-gap oxide of Ti, V, Nb, Ta, Mo or W, the gap in r²SCAN is typically 0 to 15% below the measured edge of absorption, by our tests."], "caution": "Some of these results are doubtful; see the notes after them.", "values": {"host_band_gap_eV": 4.94, "stable_charges": null, "transition_levels": [{"charges": "+4/+2", "above_valence_band_eV": 2.76, "below_conduction_band_eV": 2.18}, {"charges": "+2/+1", "above_valence_band_eV": 3.14, "below_conduction_band_eV": 1.8}, {"charges": "+1/0", "above_valence_band_eV": null, "below_conduction_band_eV": null}, {"charges": "0/-2", "above_valence_band_eV": null, "below_conduction_band_eV": null}], "formation_energy_with_fermi_level_at_valence_band_top_eV": {"+4": -7.65, "+3": -4.77, "+2": -2.13, "+1": 1.01, "0": null, "-1": 8.26, "-2": 11.3}, "formation_energy_with_fermi_level_in_mid_gap_eV": null, "growth_for_these_energies": {"favours_the_defect": "most", "chemical_potentials_from_elements_at_0_K_eV": {"C": 0.0, "O": -3.8}, "in_equilibrium_with": ["elemental C", "solid LiTaO₃ from the Materials Project", "solid TaC from the Materials Project"]}, "unpaired_electrons": {"+4": 0, "+2": 0, "+1": 1, "0": 0, "-2": 0}, "capture_of_a_carrier": {"charge_before": 2, "captures": "hole", "zero_phonon_line_eV": 2.64, "relaxation_energy_eV": 1.22, "mean_phonon_energy_meV": 99, "huang_rhys_factor": null, "classical_barrier_to_nonradiative_capture_eV": 0.41, "emission_peak_if_radiative_eV": 1.42, "emission_width_at_300_K_eV": 0.83}}, "structure": {"cell": {"a": 9.429, "b": 11.565, "c": 5.045, "beta": 90.95}, "sites": [["Li", "4e", 0, 0.1571, 0.25], ["Ta", "4e", 0, 0.6692, 0.25], ["Ta", "8f", 0.2406, 0.0868, 0.7463], ["O", "8f", 0.1167, 0.197, 0.6048], ["O", "8f", 0.1166, 0.3219, 0.0754], ["O", "8f", 0.1325, 0.4365, 0.5817], ["O", "8f", 0.1461, 0.0491, 0.0639]], "relaxed_in": "r²SCAN", "starting_structure": "a calculated one from the Materials Project"}, "ground_state": {"method": "r²SCAN", "program": "our DFT code", "energy_above_hull_meV_per_atom": 0, "magnetic_order": "none"}, "notes_on_the_results": {"notes": ["Charges from +4 to −2 were calculated, in a supercell of 96 atoms whose images lie 10.1 Å apart. There, at one mean-value k-point, away from Γ, VASP relaxed 174 defect structures with PBEsol, and then, with r²SCAN, the best at each charge that the defect held. A relaxation stops, often at its first step in the second functional, once it is predicted to gain under 4 meV more in the first or 8 meV in the second, and that gain is counted. One that runs out of steps may have up to 50 meV left. The size correction (after Kumagai and Oba) uses a static permittivity of 24 to 30 by axis. Each of three sites of O had its own search through the charges. The numbers here are for the site O2, on which the defect costs least in r²SCAN, to within 0.05 eV, at a charge of +1. Of the four sites that O has, only three were calculated.", "Aligned by the mean electrostatic potential, HSE06's valence-band top lies 0.70 eV below r²SCAN's, and its conduction-band bottom 0.33 eV above r²SCAN's, whose gap is 3.91 eV with the supercell's settings. These values leave out spin–orbit coupling, which narrows the ground state's gap by 0.03 eV. Unless it is said below, a deep level stays put while those edges move, so its depth changes by that edge's shift.", "The formation energies and levels are from single points in our DFT code with r²SCAN, at the same k-point, on the structures that VASP relaxed: the perfect cell's and the defect's at charges of +4, +3, +2, +1, 0, −1 and −2. The elements' energies are our DFT code's too, as the chemical potentials are. The structures, the spins, the orbitals that decide which states count, the changes in the larger supercell and the relaxation that follows a capture are VASP's. So are r²SCAN's own gap and band edges above, and the energy by which the perfect crystal traps a carrier, which therefore compares only roughly with the energies here. Any other structure's energy is VASP's, plus the two codes' difference at the nearest of those charges.", "With r²SCAN, VASP also relaxed the states that are stable or nearly so in a larger supercell, of 192 atoms whose images lie 13.7 Å apart, and corrected them likewise. That changed their energies by +0.49 eV at +4, +0.19 eV at +3, +0.06 eV at +2, +0.02 eV at +1, 0.00 eV at 0, +0.03 eV at −1 and +0.08 eV at −2. The results include those changes, while the structures, the relaxation that follows a capture and any other state's energy are the first cell's. Counting from the valence-band top, the first cell alone gave (+4/+2) at 2.98 eV; (+2/+1) at 3.18 eV; (+1/−2) at 3.41 eV. Not all of that is settled. A still larger cell might move (+4/+2) and the formation energy by up to as much again, either way.", "The level (+4/+2) takes more than one electron at once (negative U), and there the charge +3 lies 0.12 eV higher.", "At a charge of −2, it has 2 Ta at 1.94 Å and 1 Li at 2.30 Å, where O had 2 Ta at 1.92 to 1.96 Å and 1 Li at 2.38 Å, and lies 0.6 Å off the site. At a charge of +1, with one unpaired electron and 53% of the atoms' spin on one C, it has 1 O at 1.40 Å, where O had 2 Ta at 1.92 to 1.96 Å (of which 2 Ta are now 2.20 Å away), and lies 0.8 Å off the site, and one O atom has moved 0.7 Å towards the defect's site. At a charge of +2, it has 1 O at 1.31 Å, where O had 2 Ta at 1.92 to 1.96 Å (of which 2 Ta are now 2.28 to 2.31 Å away), and lies 0.8 Å off the site, and one O atom has moved 0.8 Å towards the defect's site. At a charge of +4, it has 2 O at 1.29 to 1.33 Å, where O had 2 Ta at 1.92 to 1.96 Å (of which 2 Ta are now 2.46 to 2.95 Å away), and lies 1.5 Å off the site, and one O atom has moved 1.0 Å towards the defect's site.", "At a charge of +2 the defect can capture a hole from the valence-band top, which frees 2.64 eV. The atoms then move, by 6.9 amu^½ Å in mass-weighted distance, and give 1.22 eV to phonons, so the emission peaks at 1.42 eV. Of that relaxation, 0.39 eV is the correction for the cell's size, mostly for the ions' polarisation beyond it. The motion and its forces are only those within the cell. By the forces that set off that motion, the phonons' mean energy is 99 meV, and so the Huang–Rhys factor is 12. That makes the band 0.82 eV wide at half its height in the cold, and 0.83 eV at 300 K. The two states' parabolas cross 0.41 eV up, which is the classical barrier to capture without light. Any error in HSE06's gap passes into these energies. This capture is at the level (+3/+2), 2.64 eV above the valence-band top and 2.30 eV below the conduction-band bottom. That isn't among the levels above, since the state at a charge of +3 misses being stable by 0.12 eV where it comes nearest. In that state, with one unpaired electron and 51% of the atoms' spin on one C, it has 2 O at 1.40 Å, where O had 2 Ta at 1.92 to 1.96 Å (of which 2 Ta are now 2.38 to 2.53 Å away), and lies 1.2 Å off the site. Stiff modes rule the phonons' mean energy, and far softer ones the atoms' motion, so that Huang–Rhys factor can't be trusted. The hole is taken from its band's edge, though by this method it first traps itself in this crystal, by 0.77 eV, which would lower the zero-phonon line by as much. In our tests in GaN, this method's emission peaks were 0.15 to 0.9 eV too low.", "The levels on the other sites are only for information, and are from r²SCAN's energies in the first supercell, counted from HSE06's valence-band top. On O1 it costs 0.04 eV less in mid-gap, and has (+4/−2) at 3.18 eV. On O4 it costs 0.12 eV less in mid-gap, and has (+4/+2) at 3.08 eV; (+2/−2) at 3.36 eV.", "The closed shell at a charge of 0 came out unstable beside a stable open one, from whose structure it wasn't started. So a lower form or spin of it may have been missed, and its energy and levels aren't settled. That charge may be the lowest in mid-gap, so the energy there isn't settled.", "These numbers aren't settled, and are only for information. The charges that came out stable are +4, +2, +1 and −2. With the Fermi level at the valence-band top, the formation energy came out at 4.58 eV at a charge of 0. Counted from the valence-band top, the runs put the level (+1/−2) at 3.43 eV. In mid-gap the formation energy came out at 2.23 eV.", "O₂ is taken as no richer than at 1000 K and 1 bar, and all else is at 0 K. With the Fermi level less than 1.91 eV above the valence-band top its energy is below zero, so it would form until it had pushed the Fermi level back.", "Its structure at a charge of 0 isn't described here, and may differ by bonds that are broken or made. No charge more positive than +4 was calculated, though it may reach one, so a level may be missing, and the formation energy too high. Only the nearest neighbours are listed, so longer bonds may be left out. An element's sites are numbered in the order in which the structure lists them. In such a compound of Ta, HSE06's gap may be too wide as well as too narrow, and the levels' depths err with it. The edges' error also passes into the formation energies of charged states, and of those with a shallow or localised carrier."]}, "run_times": {"this_property": ["Our DFT code, r²SCAN single point, 9 runs: from 7 s (24 atoms, 36 k-points) to 3.2 min (96 atoms, 1 k-point, spin-polarised, charged cell) on 4 vCPUs, summing to 14 min.", "Our DFT code, HSE06 single point with band energies (24 atoms, 24 k-points, bands at 6 k-points): 64 s on 16 vCPUs (AMD EPYC).", "Our DFT code, r²SCAN single point with band energies (24 atoms, 90 k-points, bands at 4 k-points): 7 s on 16 vCPUs (AMD EPYC).", "Our DFT code, r²SCAN DFPT Γ-point phonons, permittivity and Born charges with their ground state (24 atoms, 36 k-points, further k-points of its own for the field's response): 52 s on 16 vCPUs (AMD EPYC).", "pydefect, finite-size charge corrections, 159 runs: 2 to 4 s each on 4 vCPUs, summing to 7.0 min.", "Its runs, timed or not, include those on the perfect crystal, and any on an element, but not those behind its hull of competing phases."]}}